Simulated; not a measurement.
{"formula": "Ta2Nb10RuAu3", "space_group": "Pmmm", "property": "optical response and colour of a metal", "method": {"name": "r²SCAN", "program": "dft", "known_error": "In our tests on 21 metals, its reflectance near 633 nm missed the measured one by 4 percentage points in the median, but by 19 to 28 in copper, TiN and AuAl₂, and in an earlier test by 38 in VN."}, "notes": ["The spectrum is that of independent particles, without local fields or spin–orbit coupling. The free electrons' damping isn't calculated, but taken as 0.1 eV. The transitions between bands are smeared by 0.1 eV, and their lifetimes, which would smooth peaks and dips, are left out.", "A reflectance is a flat surface's at normal incidence, and the colour is that of its mirror reflection in daylight. They and ε are means over polarisations. The film is free-standing and has that mean ε, and the sunlight is AM1.5G. The sphere is far smaller than the wavelength, and a value for a range is a mean over photon energy.", "The lowest plasmon is taken as the first energy at which ε₁ rises through zero with an ε₂ under 2, or under 5 if that zero is sharp. The strongest peak of energy loss can lie far higher. Over 8 eV ε₁ often grazes zero, so the plasmon can be many eV wide, and another zero could have counted. Its energy hasn't been tested against measurement."], "structure": {"cell": {"a": 5.181, "b": 5.191, "c": 10.444}, "sites": [["Ta", "2q", 0, 0, 0.1237], ["Nb", "2k", 0.255, 0.5, 0], ["Nb", "2l", 0.249, 0.5, 0.5], ["Nb", "2q", 0, 0, 0.3759], ["Nb", "4v", 0.5, 0.245, 0.2448], ["Ru", "1b", 0.5, 0, 0], ["Au", "1d", 0.5, 0, 0.5], ["Au", "2r", 0, 0.5, 0.2491]], "relaxed_in": "r²SCAN", "starting_structure": "a calculated one, made by putting other elements into a structure from the Materials Project or the Crystallography Open Database and relaxing it with the learned potential PET-OMat"}, "values": {"unscreened_plasma_energy_of_free_electrons_eV": 2.52, "least_unscreened_plasma_energy_over_polarisations_eV": 2.44, "polarisation_of_plasmon_and_onset": "none, as they are those of the mean ε", "lowest_plasmon_eV": 17.63, "interband_onset_eV": null, "reflectance_percent": {"450 nm": 66, "550 nm": 66, "633 nm": 66, "650 nm": 66}, "permittivity_at_633_nm": {"ε1": -7.1, "ε2": 36}, "interband_ε2": {"0.5 eV": 128, "0.75 eV": 89, "1 eV": 65, "1.25 eV": 51, "1.5 eV": 45, "2 eV": 35, "3 eV": 16, "5 eV": 9.6}, "plasmonic_quality_−ε1/ε2_at_633_nm": 0.2, "colour_CIELAB": {"L*": 85, "a*": -1, "b*": 0, "C*": 1}, "sunlight_absorbed_by_an_opaque_piece_percent": 32, "daylight_through_a_10_nm_film_percent": 12, "width_of_hyperbolic_range_eV": 0.0, "absorption_of_a_small_sphere_in_water_um2_per_um3": {"400 to 700 nm": 10, "700 to 1350 nm": 3.0}, "mean_interband_ε2_from_800_to_2500_nm": 71}, "ground_state": {"method": "r²SCAN", "program": "dft", "energy_above_hull_meV_per_atom": 17, "magnetic_order": "none"}, "notes_on_the_results": {"notes": ["The free electrons' plasma energy is 2.52 eV (2.6 along a, 2.4 along b and 2.5 along c). With the transitions between bands, the lowest plasmon lies at 17.63 eV, where the mean ε₁ rises through zero and ε₂, with the free electrons' part, is 1.4.", "The mean ε₂ of the transitions between bands is already over 1 at 0.3 eV, the lowest energy that is looked at, so no onset is given. A clear window, in which it stays under 1 just above the plasmon, is looked for only where the plasmon lies under 5 eV.", "The absorption of a small sphere of it in water has no strong, clear peak between 0.5 and 5 eV, but rises to 54 μm² per μm³ by 5 eV. The sphere's plasmon needs ε₁ near −3.5 and a small ε₂.", "From 0.44 eV to 0.63 eV, ε₁ is negative for one polarisation and positive for another. But to count as hyperbolic it has to be larger in size than ε₂ in both, and no such range is 0.05 eV wide. Within that stretch it comes nearest at 0.52 eV, where ε is −15 + 126i along a, −26 + 134i along b and 6.1 + 124i along c."]}, "run_times": {"this_property": ["r²SCAN single point with independent-particle optics (16 atoms, 216 k-points, 265 bands, k·p interpolation between the k-points): 7.4 min on 4 vCPUs (Intel Xeon)."]}}